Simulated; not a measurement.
{"formula": "MnNbVO6", "space_group": "Cm", "property": "orbital make-up of the electronic states", "method": {"name": "r²SCAN+U (U = 1.7 eV on Mn and 1 eV on V), with Löwdin's projections of the states", "program": "our DFT code", "known_error": "In our tests on eleven compounds of Cr to Ni, VASP's U, which acts on other orbitals than our DFT code's, gave the d states 1 to 9 points more of the valence edge, in one made the lowest empty state another band's, and moved the d states' centre up by up to 0.4 eV and the anion's p down by up to 0.6 in the five where those were compared, while another choice of orbitals often changes a share by 10 to 60% of itself."}, "notes": ["Our DFT code projects the states on free atoms' orbitals, made orthogonal by Löwdin's method, and our own script averages over energy, so counts and shares are approximate.", "A shell's centre is the mean energy of the middle 80% of its filled states, over all its element's atoms, and its marks are the means around their 10% and 90% points. Its count includes its share of the bonds, so a formally empty shell has one too.", "What a shell has below the lowest energy that is counted, as in the 2s bands of N, O and F, is left out, so its count can be short.", "Energies are from the valence-band top, and states are counted down to −12 eV. A shell may have gaps between its marks, so its centre is a mean and needn't be a level. Weight in a distant band can pull a mark far out, and the centre too.", "The U lowers the filled states of the shell that it acts on and raises the empty ones, so these figures depend on its size.", "The shares of the highest filled and the lowest empty state are means over any states that are degenerate with them. Those within 0.3 eV can differ, since a flatter band nearby can outweigh that state.", "The rest of the states lies in shells that aren't named, such as most elements' outer s, or in no orbital, as between the atoms. Most metals' empty p shells aren't projected on, so their neighbours' counts and shares take in part of that weight.", "The remaining notes are on the crystal's structure and ground state.", "In our tests on oxides of divalent Mn or Ni, the gap in r²SCAN with a U was mostly too narrow, by up to 1.8 eV.", "r²SCAN+U can choose the wrong magnetic order, or give one to a crystal that really has none."], "structure": {"cell": {"a": 9.576, "b": 3.645, "c": 6.77, "beta": 114.39}, "sites": [["Mn", "2a", 0, 0, 0], ["Nb", "2a", 0.1835, 0, 0.6362], ["V", "2a", 0.8145, 0, 0.3481], ["O", "2a", 0.0184, 0, 0.7059], ["O", "2a", 0.3053, 0, 0.4169], ["O", "2a", 0.3506, 0, 0.8943], ["O", "2a", 0.663, 0, 0.1104], ["O", "2a", 0.6942, 0, 0.5458], ["O", "2a", 0.9713, 0, 0.2912]], "relaxed_in": "r²SCAN+U (U = 1.7 eV on Mn and 1 eV on V)", "starting_structure": "a calculated one from the Open Quantum Materials Database"}, "values": {"filled_shells": {"Mn 3d": {"electrons_per_atom": 5.1, "centre_eV": -2.6, "lower_mark_eV": -4.9, "upper_mark_eV": -0.6}, "Nb 4d": {"electrons_per_atom": 2.6, "centre_eV": -4.76, "lower_mark_eV": -6.4, "upper_mark_eV": -2.4}, "V 3d": {"electrons_per_atom": 2.9, "centre_eV": -4.61, "lower_mark_eV": -6.1, "upper_mark_eV": -2.3}, "O 2p": {"electrons_per_atom": 4.9, "centre_eV": -3.64, "lower_mark_eV": -5.8, "upper_mark_eV": -1.8}}, "shares_within_0.3_eV_of_the_valence_band_top_percent": {"Mn 3d": 47, "O 2p": 40, "V 3d": 5, "Nb 4d": 3, "the rest": 4}, "shares_within_0.3_eV_of_the_conduction_band_bottom_percent": {"V 3d": 74, "O 2p": 19, "Nb 4d": 2, "Mn 3d": 1, "the rest": 5}, "shares_of_the_highest_filled_state_percent": {"Mn 3d": 48, "O 2p": 44, "V 3d": 2, "Nb 4d": 1, "the rest": 5}, "shares_of_the_lowest_empty_state_percent": {"V 3d": 75, "O 2p": 16, "Nb 4d": 2, "Mn 3d": 1, "the rest": 6}}, "ground_state": {"method": "r²SCAN+U", "program": "our DFT code", "energy_above_hull_meV_per_atom": 36, "magnetic_order": "antiferromagnetic"}, "run_times": {"this_property": ["Our DFT code, r²SCAN+U single point with density of states (18 atoms, 8×8×8 k-mesh, 16×16×16 k-mesh for the density of states, spin-polarised): 5.8 min on 16 vCPUs (AMD EPYC)."]}}